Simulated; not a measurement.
{"material": "amorphous AlGaO₃ on monolayer WS₂", "family": "amorphous insulators on monolayer channels", "design": {"channel": "WS2", "host": "Al", "guest": "Ga", "share": 0.5, "nitrogen": 0}, "what": "one periodic stack of amorphous AlGaO₃ and monolayer WS₂, with two interfaces", "formula": "Al27Ga27W12H8O85S24", "method": "A stack is periodic, with one perfect trigonal prismatic sheet of 12 formula units between the two faces of a film of the insulator. The film was melted and quenched alone by the learned potential PET-MAD, with every mass set to 25 u, and four hydrogens on each face, which extra anions balance (two H₂O in an oxide). Restraints kept it within 21 Å, the anions apart, and each hydrogen on an anion near its face. That potential, with D3's dispersion, laid the sheet on the film and set the stack's height. Then r²SCAN+rVV10 relaxed its atoms for up to about eight steps at Γ, and r²SCAN at one other k-point lined up the sheet and the film's middle by the potentials at their atoms. The insulator's edges are medians over 6 cells of the glass alone, which PET-MAD quenched and r²SCAN relaxed. They are from PBE0 with 1/ε∞ of exact exchange, in one snapshot of PET-MAD's zero-point and 300 K vibrations. The sheet is cut from the 2H crystal, as r²SCAN+rVV10 relaxes that. Its edges are the free sheet's in HSE06, each moved as spin–orbit coupling moves r²SCAN's. The code is our DFT code, but for the crystal, the spin–orbit shifts and the glass's ε∞, which are VASP's.", "check_against_measurements": {"summary": "This method failed its check, against 20 barriers for holes by photoemission on MoS₂ and WS₂ of one or more layers. A change of insulator was 1.31 eV off (root mean square), where 0.5 was allowed and predicting no change gives 1.28. The values were 1.0 eV off, and the worst, one each of TiO₂ and ZnO, 2.5 eV. Three changes of channel on silica were 0.95 eV off, against 0.57. Six conduction edges by internal photoemission were from 0.4 eV too low to 1.4 eV too high. These figures are from before hydrogen was tethered to the anions in the melt. The channel's gap, which the barrier for electrons subtracts, is unchecked, as are the density, the permittivity and the bonds.", "properties": {}}, "caveats": ["The barriers rest on the dipoles of the film's faces, which the potential and the assumed amount of hydrogen set, and the standard errors leave that out. The potential feels no long-range field, and nothing keeps a film unpolarised. So a stack's barriers are for the film's middle, between faces whose own can differ by 2 eV. An insulator that is grown on a sheet may meet it quite differently, and its screening of the sheet's gap isn't included.", "A stack has a gap if r²SCAN gives it over 0.3 eV at its one k-point. The others are averaged in, and the mean is unsound if they are the majority.", "By our own rule, a cell is partly crystallised if its cations' strongest Bragg peak is over half a perfect crystal's. Glassy ones have 0.15 to 0.4 of it, and some lie between.", "The hybrid's gaps of these glasses can miss those of real films by about 2 eV either way. Silica's is 9.9 eV against a measured 8.9 (Afanas'ev and Stesmans, 2000).", "The quick quench leaves defects in some films, such as molecules of water, or silicon with under four anions."], "against_photoemission": "This very pair wasn't compared. In the check's Al₂O₃ on monolayer WS₂, the barrier for holes is 0.32 eV above one group's measured value. This design may miss by another amount.", "this_stack": {"electron_barrier_ev": 0.532, "hole_barrier_ev": 3.205, "r2scan_gap_at_one_k_point_ev": 2.32}, "mean_of_all_stacks": {"electron_barrier_ev": 0.627, "hole_barrier_ev": 3.11, "percent_with_a_gap": 100.0}, "partly_crystallised": false, "strongest_bragg_peak_of_the_cations": 0.249, "closest_pair_across_without_hydrogen": {"atoms": "S–O", "angstrom": 2.97}, "hydrogens_on_no_anion": 0, "oxygens_with_two_or_more_hydrogens": 1, "quench_ps": 15.3, "structure_from_learned_potential": {"lattice_angstrom": [[10.97, 0.0, 0.0], [-5.485, 9.5, 0.0], [0.0, 0.0, 25.274]], "sites_fractional": [["W", 0.1589, 0.6732, 0.0494], ["S", 0.8262, 0.3403, 0.9871], ["S", 0.8249, 0.3393, 0.1106], ["W", 0.3252, 0.0061, 0.0489], ["S", 0.9928, 0.6729, 0.9877], ["S", 0.9921, 0.6728, 0.1113], ["W", 0.1577, 0.1716, 0.0501], ["S", 0.8252, 0.8401, 0.9879], ["S", 0.826, 0.8398, 0.1107], ["W", 0.3257, 0.5061, 0.0497], ["S", 0.9925, 0.1727, 0.9877], ["S", 0.9906, 0.1723, 0.1111], ["W", 0.492, 0.8397, 0.0489], ["S", 0.1598, 0.5061, 0.9876], ["S", 0.1589, 0.5069, 0.1107], ["W", 0.4919, 0.3392, 0.0496], ["S", 0.158, 0.0063, 0.9875], ["S", 0.1587, 0.0055, 0.1113], ["W", 0.6585, 0.673, 0.0493], ["S", 0.3237, 0.3373, 0.989], ["S", 0.3251, 0.3394, 0.1118], ["W", 0.8251, 0.0064, 0.0493], ["S", 0.4918, 0.6724, 0.9878], ["S", 0.4927, 0.6742, 0.1112], ["W", 0.6584, 0.1732, 0.0484], ["S", 0.3252, 0.8393, 0.9871], ["S", 0.3264, 0.8407, 0.1108], ["W", 0.826, 0.5067, 0.0491], ["S", 0.4912, 0.1735, 0.9871], ["S", 0.4922, 0.1724, 0.1106], ["W", 0.9925, 0.8391, 0.0492], ["S", 0.6584, 0.5064, 0.9876], ["S", 0.6591, 0.5065, 0.111], ["W", 0.9921, 0.3394, 0.0492], ["S", 0.6596, 0.006, 0.9872], ["S", 0.6577, 0.0078, 0.1101], ["O", 0.7033, 0.4625, 0.6371], ["Al", 0.1682, 0.5351, 0.3427], ["Al", 0.0483, 0.1601, 0.5786], ["O", 0.616, 0.8171, 0.4724], ["O", 0.3307, 0.0912, 0.6711], ["O", 0.5725, 0.5294, 0.5698], ["O", 0.9319, 0.5633, 0.6932], ["Ga", 0.6509, 0.8853, 0.2692], ["Al", 0.3751, 0.8088, 0.2752], ["Al", 0.6339, 0.1076, 0.3996], ["Ga", 0.4609, 0.1087, 0.6169], ["O", 0.8191, 0.026, 0.4228], ["Ga", 0.2178, 0.0662, 0.5192], ["O", 0.2786, 0.8027, 0.8178], ["O", 0.8986, 0.32, 0.6896], ["O", 0.7551, 0.4845, 0.3801], ["Ga", 0.7067, 0.4627, 0.5639], ["Ga", 0.4484, 0.2526, 0.7069], ["Ga", 0.764, 0.3851, 0.6917], ["O", 0.8958, 0.6442, 0.5681], ["O", 0.1928, 0.2249, 0.5265], ["O", 0.582, 0.2414, 0.5699], ["O", 0.4174, 0.3829, 0.6687], ["O", 0.0471, 0.9695, 0.5698], ["Ga", 0.192, 0.2722, 0.3605], ["Al", 0.4871, 0.8411, 0.601], ["O", 0.022, 0.7538, 0.3353], ["O", 0.5898, 0.2083, 0.6865], ["Al", 0.7237, 0.0109, 0.4948], ["Ga", 0.0441, 0.8909, 0.3877], ["O", 0.8682, 0.6121, 0.2619], ["Ga", 0.7257, 0.6321, 0.755], ["O", 0.1596, 0.3681, 0.598], ["O", 0.7547, 0.1568, 0.347], ["O", 0.0528, 0.4996, 0.2877], ["O", 0.2283, 0.7816, 0.2401], ["Ga", 0.5719, 0.2138, 0.4984], ["Al", 0.1147, 0.5735, 0.4574], ["O", 0.1357, 0.9802, 0.7607], ["Ga", 0.8159, 0.6378, 0.3337], ["Al", 0.7393, 0.9145, 0.8277], ["O", 0.824, 0.2163, 0.2441], ["O", 0.8695, 0.7265, 0.8891], ["O", 0.5421, 0.9787, 0.2723], ["O", 0.1156, 0.3292, 0.2154], ["O", 0.6308, 0.6551, 0.6986], ["O", 0.0823, 0.4796, 0.4004], ["Al", 0.6287, 0.824, 0.7087], ["O", 0.0425, 0.0623, 0.3748], ["Al", 0.3739, 0.9719, 0.837], ["O", 0.2935, 0.019, 0.575], ["O", 0.6129, 0.5601, 0.8169], ["O", 0.3953, 0.4801, 0.8876], ["O", 0.5216, 0.0077, 0.8805], ["O", 0.509, 0.0631, 0.783], ["O", 0.6199, 0.2867, 0.2851], ["O", 0.6604, 0.2999, 0.8494], ["Ga", 0.5811, 0.5358, 0.6433], ["Al", 0.1734, 0.0064, 0.6297], ["Al", 0.3201, 0.7166, 0.7712], ["O", 0.0114, 0.3465, 0.8029], ["O", 0.841, 0.7721, 0.3869], ["Al", 0.4445, 0.6942, 0.4461], ["O", 0.7066, 0.4053, 0.4944], ["O", 0.168, 0.6653, 0.7311], ["O", 0.7029, 0.0211, 0.7054], ["O", 0.3643, 0.6836, 0.5753], ["O", 0.4065, 0.2652, 0.7755], ["Al", 0.6453, 0.1409, 0.8335], ["O", 0.7417, 0.8404, 0.7644], ["O", 0.3831, 0.1478, 0.4748], ["O", 0.0964, 0.5682, 0.6233], ["Ga", 0.2318, 0.3362, 0.6592], ["O", 0.2993, 0.0686, 0.8557], ["Ga", 0.817, 0.5534, 0.4478], ["Al", 0.9667, 0.1684, 0.8074], ["O", 0.9601, 0.0992, 0.7384], ["O", 0.3603, 0.2642, 0.363], ["Ga", 0.9187, 0.806, 0.5296], ["O", 0.6652, 0.1267, 0.4691], ["O", 0.7669, 0.8187, 0.5574], ["O", 0.6307, 0.9665, 0.5574], ["O", 0.5473, 0.2054, 0.3914], ["O", 0.2468, 0.9602, 0.3916], ["O", 0.4708, 0.814, 0.7326], ["O", 0.0259, 0.2401, 0.3205], ["O", 0.283, 0.4639, 0.3337], ["Al", 0.8748, 0.1466, 0.6897], ["O", 0.2961, 0.7183, 0.4481], ["Ga", 0.7109, 0.8292, 0.3974], ["Ga", 0.4715, 0.5866, 0.3224], ["O", 0.1815, 0.4266, 0.709], ["O", 0.5109, 0.9323, 0.3928], ["Al", 0.6699, 0.1632, 0.2864], ["O", 0.5884, 0.7911, 0.8585], ["Al", 0.4906, 0.6122, 0.8429], ["Al", 0.7523, 0.9405, 0.5968], ["Ga", 0.9904, 0.659, 0.629], ["Al", 0.8829, 0.0913, 0.3525], ["O", 0.0038, 0.6427, 0.4627], ["O", 0.9152, 0.7554, 0.7591], ["Ga", 0.3228, 0.8434, 0.3935], ["Ga", 0.09, 0.7878, 0.7342], ["O", 0.3478, 0.5797, 0.7977], ["O", 0.9268, 0.9871, 0.8322], ["O", 0.678, 0.4402, 0.7443], ["Ga", 0.615, 0.6656, 0.5183], ["Ga", 0.0655, 0.6797, 0.2757], ["O", 0.2803, 0.7241, 0.3357], ["Al", 0.3687, 0.1404, 0.4048], ["O", 0.6067, 0.5372, 0.3152], ["Ga", 0.1915, 0.405, 0.7859], ["O", 0.7646, 0.9638, 0.2133], ["O", 0.1564, 0.2809, 0.4335], ["Ga", 0.5817, 0.3736, 0.8096], ["O", 0.4582, 0.9508, 0.6428], ["Ga", 0.5323, 0.013, 0.7139], ["O", 0.7692, 0.6748, 0.482], ["O", 0.1426, 0.1511, 0.6385], ["O", 0.416, 0.5415, 0.4818], ["O", 0.8905, 0.0953, 0.623], ["Al", 0.2417, 0.3878, 0.4904], ["Al", 0.2426, 0.1286, 0.8044], ["O", 0.1616, 0.2312, 0.8108], ["Al", 0.9501, 0.9367, 0.7658], ["Al", 0.0617, 0.4988, 0.6928], ["Ga", 0.0106, 0.0996, 0.4556], ["O", 0.4795, 0.7175, 0.2713], ["Al", 0.1969, 0.5377, 0.577], ["O", 0.148, 0.4813, 0.5091], ["O", 0.9109, 0.1005, 0.5176], ["O", 0.5248, 0.6876, 0.3855], ["Al", 0.008, 0.3284, 0.2642], ["Ga", 0.5793, 0.3584, 0.3422], ["O", 0.6144, 0.8201, 0.6377], ["O", 0.0554, 0.9511, 0.4686], ["O", 0.7614, 0.9183, 0.3271], ["O", 0.0851, 0.8355, 0.6608], ["O", 0.7733, 0.0923, 0.8256], ["H", 0.1566, 0.4046, 0.1902], ["H", 0.8061, 0.5176, 0.2487], ["H", 0.811, 0.9173, 0.1979], ["H", 0.8177, 0.1389, 0.2217], ["H", 0.5329, 0.9246, 0.883], ["H", 0.4378, 0.4372, 0.9077], ["H", 0.7919, 0.6699, 0.8656], ["H", 0.92, 0.8191, 0.8733]]}, "structure_after_r2scan": {"lattice_angstrom": [[10.97, 0.0, 0.0], [-5.485, 9.5, 0.0], [0.0, 0.0, 25.274]], "sites_fractional": [["W", 0.1404, 0.6538, 0.0473], ["S", 0.8075, 0.3207, 0.985], ["S", 0.8068, 0.3199, 0.1094], ["W", 0.3067, 0.9869, 0.0473], ["S", 0.974, 0.6533, 0.9853], ["S", 0.974, 0.653, 0.1099], ["W", 0.139, 0.1516, 0.048], ["S", 0.8064, 0.8195, 0.986], ["S", 0.8073, 0.8202, 0.1094], ["W", 0.3071, 0.4866, 0.0478], ["S", 0.9737, 0.1532, 0.9853], ["S", 0.9727, 0.1532, 0.1096], ["W", 0.4734, 0.8204, 0.0473], ["S", 0.1411, 0.4868, 0.9852], ["S", 0.1401, 0.4877, 0.109], ["W", 0.4735, 0.3193, 0.048], ["S", 0.1394, 0.986, 0.9851], ["S", 0.1404, 0.9858, 0.11], ["W", 0.6394, 0.653, 0.048], ["S", 0.3055, 0.3176, 0.9869], ["S", 0.3064, 0.319, 0.11], ["W", 0.8068, 0.9872, 0.0475], ["S", 0.4734, 0.6534, 0.9862], ["S", 0.4732, 0.654, 0.1101], ["W", 0.64, 0.1539, 0.047], ["S", 0.3064, 0.82, 0.985], ["S", 0.3071, 0.8205, 0.1093], ["W", 0.8073, 0.487, 0.0475], ["S", 0.4732, 0.154, 0.9851], ["S", 0.4736, 0.1526, 0.1097], ["W", 0.9742, 0.8196, 0.0476], ["S", 0.6395, 0.4867, 0.9857], ["S", 0.6405, 0.4864, 0.1099], ["W", 0.9736, 0.32, 0.0473], ["S", 0.6409, 0.9871, 0.9853], ["S", 0.6394, 0.9875, 0.1091], ["O", 0.687, 0.4513, 0.6401], ["Al", 0.182, 0.5451, 0.3425], ["Al", 0.049, 0.169, 0.5789], ["O", 0.6322, 0.8301, 0.4728], ["O", 0.3335, 0.0955, 0.67], ["O", 0.574, 0.5302, 0.5704], ["O", 0.925, 0.5543, 0.6927], ["Ga", 0.6661, 0.8982, 0.2685], ["Al", 0.3913, 0.8221, 0.2761], ["Al", 0.651, 0.1205, 0.4004], ["Ga", 0.466, 0.1121, 0.6166], ["O", 0.8446, 0.0436, 0.4217], ["Ga", 0.2236, 0.07, 0.5172], ["O", 0.255, 0.8249, 0.7975], ["O", 0.8935, 0.3139, 0.6894], ["O", 0.7722, 0.5004, 0.3824], ["Ga", 0.7035, 0.4558, 0.5676], ["Ga", 0.4501, 0.2556, 0.7066], ["Ga", 0.7603, 0.3827, 0.6936], ["O", 0.8896, 0.6348, 0.5744], ["O", 0.1936, 0.2289, 0.5251], ["O", 0.5915, 0.2416, 0.5695], ["O", 0.4137, 0.3853, 0.6699], ["O", 0.0532, 0.9591, 0.566], ["Ga", 0.2058, 0.2814, 0.3581], ["Al", 0.4849, 0.8392, 0.6021], ["O", 0.0398, 0.7666, 0.3378], ["O", 0.5893, 0.2063, 0.6863], ["Al", 0.7297, 0.0171, 0.498], ["Ga", 0.0643, 0.9153, 0.3849], ["O", 0.884, 0.6295, 0.2641], ["Ga", 0.7281, 0.6345, 0.7593], ["O", 0.153, 0.364, 0.5994], ["O", 0.7683, 0.1681, 0.3471], ["O", 0.0707, 0.5169, 0.2867], ["O", 0.2448, 0.7998, 0.2422], ["Ga", 0.5821, 0.2221, 0.4971], ["Al", 0.1289, 0.5858, 0.4587], ["O", 0.1347, 0.991, 0.7611], ["Ga", 0.8327, 0.6539, 0.3363], ["Al", 0.7368, 0.9086, 0.8312], ["O", 0.8368, 0.2312, 0.244], ["O", 0.8413, 0.7093, 0.8668], ["O", 0.5569, 0.9913, 0.2727], ["O", 0.1264, 0.3338, 0.2164], ["O", 0.6381, 0.6583, 0.6998], ["O", 0.0962, 0.4984, 0.4005], ["Al", 0.6291, 0.8217, 0.711], ["O", 0.0631, 0.0785, 0.3623], ["Al", 0.367, 0.9804, 0.8303], ["O", 0.3016, 0.0263, 0.5737], ["O", 0.5887, 0.5503, 0.8134], ["O", 0.3734, 0.4804, 0.8868], ["O", 0.5007, 0.9907, 0.8752], ["O", 0.5103, 0.0689, 0.781], ["O", 0.6322, 0.2981, 0.288], ["O", 0.6479, 0.2934, 0.8517], ["Ga", 0.5787, 0.538, 0.6445], ["Al", 0.178, 0.0048, 0.6286], ["Al", 0.3118, 0.7166, 0.7659], ["O", 0.9984, 0.3435, 0.8039], ["O", 0.8596, 0.7904, 0.388], ["Al", 0.4607, 0.708, 0.4458], ["O", 0.7111, 0.4138, 0.4958], ["O", 0.161, 0.6536, 0.7272], ["O", 0.7026, 0.0179, 0.7064], ["O", 0.364, 0.6809, 0.5765], ["O", 0.4016, 0.2636, 0.7746], ["Al", 0.6389, 0.137, 0.8346], ["O", 0.7409, 0.8377, 0.7671], ["O", 0.3945, 0.1597, 0.4756], ["O", 0.0937, 0.5637, 0.6228], ["Ga", 0.2266, 0.329, 0.6607], ["O", 0.2949, 0.0734, 0.8551], ["Ga", 0.83, 0.562, 0.4508], ["Al", 0.9599, 0.1671, 0.8097], ["O", 0.9572, 0.0979, 0.7409], ["O", 0.3787, 0.2801, 0.3643], ["Ga", 0.9136, 0.793, 0.5375], ["O", 0.6805, 0.1363, 0.4704], ["O", 0.766, 0.8164, 0.5616], ["O", 0.6318, 0.9664, 0.5593], ["O", 0.566, 0.2214, 0.3955], ["O", 0.2676, 0.9753, 0.3893], ["O", 0.4706, 0.8143, 0.7333], ["O", 0.0393, 0.2662, 0.322], ["O", 0.2994, 0.4766, 0.3341], ["Al", 0.8743, 0.1444, 0.6916], ["O", 0.3112, 0.7306, 0.4493], ["Ga", 0.7291, 0.8468, 0.397], ["Ga", 0.4878, 0.6005, 0.3231], ["O", 0.1727, 0.4169, 0.71], ["O", 0.5267, 0.9453, 0.3944], ["Al", 0.6832, 0.1755, 0.2867], ["O", 0.5777, 0.7886, 0.8587], ["Al", 0.4783, 0.6096, 0.8428], ["Al", 0.7502, 0.9386, 0.6], ["Ga", 0.9969, 0.6619, 0.6333], ["Al", 0.9027, 0.1064, 0.3508], ["O", 0.0143, 0.6486, 0.4695], ["O", 0.9213, 0.7579, 0.7586], ["Ga", 0.338, 0.8549, 0.3938], ["Ga", 0.1075, 0.8014, 0.7412], ["O", 0.3325, 0.5863, 0.7997], ["O", 0.9256, 0.9892, 0.8345], ["O", 0.6787, 0.439, 0.7472], ["Ga", 0.6208, 0.6674, 0.519], ["Ga", 0.0814, 0.6966, 0.2768], ["O", 0.2985, 0.7348, 0.3366], ["Al", 0.3845, 0.154, 0.4055], ["O", 0.6243, 0.5524, 0.3172], ["Ga", 0.1803, 0.4077, 0.7876], ["O", 0.7801, 0.9789, 0.2132], ["O", 0.1671, 0.292, 0.4316], ["Ga", 0.5749, 0.3717, 0.8104], ["O", 0.4566, 0.9504, 0.6428], ["Ga", 0.534, 0.014, 0.7132], ["O", 0.7811, 0.6847, 0.4839], ["O", 0.1431, 0.1471, 0.6352], ["O", 0.429, 0.5522, 0.4811], ["O", 0.8912, 0.0925, 0.6249], ["Al", 0.2538, 0.396, 0.4887], ["Al", 0.2372, 0.1359, 0.8046], ["O", 0.1573, 0.238, 0.8136], ["Al", 0.9479, 0.9353, 0.7683], ["Al", 0.0544, 0.4899, 0.6918], ["Ga", 0.0239, 0.1175, 0.4593], ["O", 0.4949, 0.73, 0.2717], ["Al", 0.1963, 0.5353, 0.5775], ["O", 0.1579, 0.4848, 0.5087], ["O", 0.9158, 0.1059, 0.5205], ["O", 0.5429, 0.7022, 0.3859], ["Al", 0.0207, 0.3445, 0.2634], ["Ga", 0.5958, 0.3739, 0.3446], ["O", 0.6099, 0.8171, 0.6396], ["O", 0.0845, 0.9846, 0.4604], ["O", 0.7759, 0.9325, 0.3266], ["O", 0.095, 0.8387, 0.6634], ["O", 0.7658, 0.0864, 0.8282], ["H", 0.1852, 0.4116, 0.1937], ["H", 0.8203, 0.5388, 0.2484], ["H", 0.8095, 0.9246, 0.1923], ["H", 0.8318, 0.1567, 0.2203], ["H", 0.5149, 0.9087, 0.8768], ["H", 0.3921, 0.4105, 0.9006], ["H", 0.8056, 0.6442, 0.8963], ["H", 0.92, 0.7943, 0.8812]]}, "definitions": "The barrier for holes is the channel's valence edge less the insulator's, and that for electrons is the insulator's conduction edge less the channel's. By our own rule, the glass's valence edge passes over one filled level for every 20 anions, which in oxides usually puts it 0.2 to 0.7 eV under the highest, and with nitrogen can put it further. Its conduction edge passes over up to as many empty levels that are spread over fewer than ten atoms.", "run_times": ["r²SCAN and HSE06 on the channel in our DFT code, 2 runs (3 to 12 atoms): 22 to 28 s each on 16 vCPUs (AMD EPYC, Intel Xeon).", "melt, quench and vibrations of the glass with PET-MAD, 6 runs (125 atoms): 2,563 to 3,198 s each on 4 vCPUs (AMD EPYC).", "r²SCAN relaxation of the glass in our DFT code, 6 runs (125 atoms): 83 to 258 s each on 16 vCPUs (AMD EPYC).", "levels of the glass in our DFT code, once with HSE06 and twice with dielectric-dependent PBE0, 6 runs (125 atoms): 264 to 330 s each on 16 vCPUs (AMD EPYC).", "melt and quench of the film with PET-MAD, 16 runs (147 atoms): 2,239 to 4,071 s each on 4 vCPUs (AMD EPYC).", "relaxation of the sheet on the film with PET-MAD and D3, 16 runs (183 atoms): 421 to 1,337 s each on 4 vCPUs (AMD EPYC).", "r²SCAN+rVV10 relaxation of the stack in our DFT code, 16 runs (183 atoms): 69 to 133 s each on 16 vCPUs (AMD EPYC, Intel Xeon)."]}